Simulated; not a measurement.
{"formula": "EuBi2O4I", "space_group": "P4/mmm", "property": "electronic permittivity and Born charges", "method": {"name": "HSE06 perturbation theory, with the ions held, on the structure from r²SCAN, in its magnetic order and averaged over that order's domains", "program": "dft", "known_error": "In our tests of HSE06 on 15 magnetic insulators, beside four in which it gave no value or didn't finish, the electronic permittivity was typically 6% from the measured one, and no crystal's mean error was much over 10%, except in two compounds of Eu, whose values were 20 and 51% too high."}, "notes": ["The indices and the reflectance, at normal incidence, hold well below the gap and above the vibrations, and the polarisability is by Clausius and Mossotti's relation. A single permittivity is a mean over directions, and the single index and the reflectance follow from the mean electronic permittivity. The principal indices are listed lowest first, and the birefringence is their spread.", "Tensors have x along a and y in the plane of a and b, and a Born tensor is that of the atom at its site's listed position, with a row for each direction of the field.", "The structure's stability wasn't tested in HSE06.", "The values leave out spin–orbit coupling.", "The remaining notes are on the crystal's structure and ground state.", "r²SCAN puts Eu's filled 4f levels too high, which narrows the gap of a compound of divalent Eu or closes it, and its volume can be 5% too small. It also binds trivalent Eu too weakly, by about 0.6 eV for each Eu atom beyond its usual error, in our test against measurement.", "Beside the open 4f shell of trivalent Ce, Eu or Yb, the gap in r²SCAN usually opens at the 4f levels, and was 4 to 8 times too narrow in our tests on five oxides.", "With spin–orbit coupling a gap in r²SCAN is usually too narrow, so it needn't be nearer the real one than the gap without.", "r²SCAN can choose the wrong magnetic order, or give one to a crystal that really has none."], "caution": "Some of these results are doubtful; see the notes after them.", "structure": {"cell": {"a": 3.944, "c": 9.708}, "sites": [["Eu", "1a", 0, 0, 0], ["Bi", "2h", 0.5, 0.5, 0.2568], ["O", "4i", 0, 0.5, 0.1462], ["I", "1b", 0, 0, 0.5]], "relaxed_in": "r²SCAN", "starting_structure": "a measured one from the Crystallography Open Database"}, "values": {"electronic_permittivity": 5.77, "refractive_index": 2.4, "principal_refractive_indices": [2.277, 2.462, 2.462], "birefringence": 0.185, "reflectance_below_the_gap": 0.17, "electronic_polarisability_Å3_per_formula_unit": 22.1, "electronic_permittivity_tensor": [[6.06, 0, 0], [0, 6.06, 0], [0, 0, 5.19]], "born_charges_e": [{"site": "Eu", "mean": 4.23, "tensor": [[3.62, 0, 0], [0, 3.62, 0], [0, 0, 5.45]]}, {"site": "Bi", "mean": 4.58, "tensor": [[5.33, 0, 0], [0, 5.33, 0], [0, 0, 3.09]]}, {"site": "O", "mean": -2.89, "tensor": [[-4.02, 0, 0], [0, -2.21, 0], [0, 0, -2.44]]}, {"site": "I", "mean": -1.83, "tensor": [[-1.82, 0, 0], [0, -1.82, 0], [0, 0, -1.85]]}]}, "ground_state": {"method": "r²SCAN", "program": "dft", "energy_above_hull_meV_per_atom": 0, "magnetic_order": "antiferromagnetic"}, "notes_on_the_results": {"notes": ["Where the gap without exact exchange is narrow or closed, as it is here, HSE06's electronic permittivity can be far off. In our test on PbS, as HSE06 relaxed it, it was 24% too low.", "The remaining notes are on the crystal's structure and ground state.", "Its Eu has a moment of about 6 μB, which marks it as trivalent, or nearly so. The real trivalent ion has no moment in its ground state, since its orbital moment, which is left out here, cancels its spin. r²SCAN also puts its one empty majority-spin 4f level at or just above the Fermi level, which closes any real gap or makes it far too narrow."]}, "run_times": {"this_property": ["HSE06 single point (16 atoms, 36 k-points, spin-polarised): 30 s on 16 vCPUs (Intel Xeon).", "HSE06 DFPT permittivity and Born charges with their ground state (16 atoms, 36 k-points, further k-points of its own for the field's response, spin-polarised): 9.5 min on 32 vCPUs (AMD EPYC).", "Together these used 5.2 vCPU-hours."]}}